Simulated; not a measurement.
{"formula": "Sr4Pt2Au", "space_group": "R-3m", "property": "orbital make-up of the electronic states", "method": {"name": "r²SCAN, with Löwdin's projections of the states", "program": "our DFT code", "known_error": "In our tests on 61 crystals, our DFT code and VASP agreed within 0.05 eV on a centre and 1 point on a share nine times in ten, but another choice of orbitals often changes a share by 10 to 60% of itself, and typically moves a centre by 0.1 eV, or by 0.3 for an early metal's d and 0.7 for a metal's p."}, "notes": ["Our DFT code projects the states on free atoms' orbitals, made orthogonal by Löwdin's method, and our own script averages over energy, so counts and shares are approximate.", "A shell's centre is the mean energy of the middle 80% of its filled states, over all its element's atoms, and its marks are the means around their 10% and 90% points. Its count includes its share of the bonds, so a formally empty shell has one too.", "Energies are from the Fermi level, and states are counted down to −12 eV. A shell may have gaps between its marks, so its centre is a mean and needn't be a level. Weight in a distant band can pull a mark far out, and the centre too.", "Densities of states are of both spins, and are converged to about 5%, except beside narrow peaks and in dips. Those at the Fermi level are averaged over about 0.1 eV, so beside a steep edge they take in its tail.", "The rest of the states lies in shells that aren't named, such as most elements' outer s, or in no orbital, as between the atoms. Most metals' empty p shells aren't projected on, so their neighbours' counts and shares take in part of that weight.", "The empty d shell of Sr is projected on for the shares, and not for the counts.", "The d shell of Sr is wide enough to take in part of the neighbours' states, so its weight at the Fermi level can be too high.", "These states are calculated without spin–orbit coupling, which would split Au 5d and Pt 5d."], "structure": {"cell": {"a": 5.229, "c": 25.765}, "sites": [["Sr", "6c", 0, 0, 0.1257], ["Sr", "6c", 0, 0, 0.376], ["Pt", "6c", 0, 0, 0.249], ["Au", "3a", 0, 0, 0]], "relaxed_in": "r²SCAN", "starting_structure": "a calculated one from the Alexandria database"}, "values": {"filled_shells": {"Pt 5d": {"electrons_per_atom": 9.6, "centre_eV": -2.77, "lower_mark_eV": -3.0, "upper_mark_eV": -2.5}, "Au 5d": {"electrons_per_atom": 9.9, "centre_eV": -4.84, "lower_mark_eV": -5.0, "upper_mark_eV": -4.4}}, "states_at_the_fermi_level_per_eV_per_atom": 0.61, "mean_states_per_eV_per_atom_in_ranges_from_the_fermi_level": {"−1.5 to 0 eV": 0.28, "−0.3 to 0 eV": 0.43, "0 to 0.3 eV": 0.64, "0 to 1.5 eV": 0.65}, "shares_at_the_fermi_level_percent": {"Sr 4d": 61, "Pt 5d": 7, "the rest": 32}, "states_at_the_fermi_level_per_eV_per_atom_of_its_element": {"Sr 4d": 0.65, "Pt 5d": 0.14, "Au 5d": 0.018}}, "ground_state": {"method": "r²SCAN", "program": "our DFT code", "energy_above_hull_meV_per_atom": 59, "magnetic_order": "none"}, "notes_on_the_results": {"notes": ["Within 1.5 eV of the Fermi level the density of states, per eV and atom and averaged over about 0.1 eV, is highest (0.81) at +1.30 eV. Within 1.5 eV of the Fermi level it is lowest (0.046) at the lower end of that range."]}, "run_times": {"this_property": ["Our DFT code, r²SCAN single point with density of states, 2 runs (7 atoms, 8×8×8 k-mesh, 15×15×15 k-mesh for the density of states): 20 to 26 s each on 16 vCPUs (AMD EPYC).", "Of these, the runs added for the analysis of the shells (methods run: r²SCAN) used 5.3 vCPU-minutes.", "Of these, the runs added for the analysis of the Fermi level (methods run: r²SCAN) used 6.9 vCPU-minutes.", "A calculation may also rest on runs that weren't added for it."]}}